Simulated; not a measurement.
{"formula": "Ca2AuP", "space_group": "P2_1/m", "property": "spin–orbit splittings at the band edges", "method": {"name": "r²SCAN with spin–orbit coupling", "program": "dft", "known_error": "In our tests on 11 semiconductors with no atom heavier than tellurium, r²SCAN's split-off energies were typically 5% under the measured ones (in Carrier and Wei, arXiv:cond-mat/0403409), while its gaps are usually too narrow, and its spin splittings have had only one test against measurement (Sakano et al., arXiv:1205.3005)."}, "notes": ["The bands, and so the gap, were made self-consistent with spin–orbit coupling, with no atom moved.", "The crystal has an inversion, which with time reversal keeps every level twofold, so no band's spins are split.", "Coordinates of k are in the reciprocal axes of the conventional cell."], "structure": {"cell": {"a": 5.859, "b": 4.402, "c": 7.793, "beta": 109.87}, "sites": [["Ca", "2e", 0.2194, 0.25, 0.4315], ["Ca", "2e", 0.2323, 0.25, 0.9322], ["Au", "2e", 0.6787, 0.25, 0.7912], ["P", "2e", 0.6748, 0.25, 0.2944]], "relaxed_in": "r²SCAN", "starting_structure": "a calculated one from the Alexandria database"}, "values": {"r²SCAN_gap_without_the_coupling_eV": 0.79, "r²SCAN_gap_with_the_coupling_eV": 0.76, "valence_top_at": "near k = (0.43, 0, 0.27)", "conduction_bottom_at": "near k = (0.15, 0, 0.43)", "valence_spin_splitting_meV": 0, "valence_spin_splitting_coefficient_α_eV_Å": 0, "conduction_spin_splitting_meV": 0, "conduction_spin_splitting_coefficient_α_eV_Å": 0}, "ground_state": {"method": "r²SCAN", "program": "dft", "energy_above_hull_meV_per_atom": 21, "magnetic_order": "none"}, "notes_on_the_results": {"notes": ["Without the coupling, neither edge is a threefold level that lies clear of the other bands, so no split-off energy is given.", "The remaining notes are on the crystal's structure and ground state.", "At its size, the gap in r²SCAN is typically 20 to 40% too narrow, by our tests, and can be under half the real one."]}, "run_times": {"this_property": ["r²SCAN+SOC single point with band energies (8 atoms, 72 k-points, with a search for the band edges over many further k-points): 9 s on 16 vCPUs (AMD EPYC)."]}}